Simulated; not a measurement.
{"step": "(CH3)3CNH2* → CH3C(CH2)(CH3)NH2* + H*", "covered_by": "Me-amd*, 5 in the cell, or 3.1 a nm²", "abbreviations": {"Me-amd": "N,N'-dimethylacetamidinate, C4H9N2"}, "face": "Ru(0001)", "about": "Part of a network of reactions for the thermal atomic layer deposition of Ru on itself. The slab was cut from the crystal at rev-vdW-DF2's lattice (a = 2.711, c = 4.276 Å), and is 6.4 Å thick, with its lowest 50% of atoms held. In rev-vdW-DF2's tests of this slab with Cl, CO and an adatom, a finer k-mesh than the energies' moved an energy of adsorption by up to 0.01 eV (0.5%), a wider cell (where the site was the same) by 0.01 eV (0.6%), and more held layers by 0.07 eV (3.3%), where the percentages are of those energies' mean size.", "method": "Plane-wave PAW DFT in our DFT code. rev-vdW-DF2 made the structures and vibrations, from starts that learned potentials proposed, and r²SCAN+rVV10, optB88-vdW and RPBE are single points on those structures. optB88-vdW is close kin to rev-vdW-DF2, so their agreement shows little. RPBE has no dispersion, so it binds large fragments too weakly, to the slab and to each other. A star marks what is adsorbed. Energies are electronic, with no zero-point energy unless they say so. PET-MAD ran with D3 dispersion. The slab is Ru100, with its lowest 50 atoms held, in a cell of 1.59 nm² by 25 Å, with a dipole correction. Its k-mesh is 2×2 shifted for structures and 3×3 shifted for energies, which are extrapolated from a Gaussian smearing of 0.2 eV. Each energy had a search for lower electronic states. rev-vdW-DF2's also tested for a magnet, and the other methods have spin only where it found one. In a bond or a structure the slab's atoms are marked (s) and the layer's (l), and z is from the slab's highest atom under the layer alone. Atoms count as bonded within 1.22 times the sum of their covalent radii plus 0.1 Å, and hollows of different stacking aren't told apart. Wavenumbers are with the slab held still, so by the reduced mass the stretch of a bond to one of its atoms is too low, by up to about half where that atom is much the lighter. The layer is held still too, so the stretch of a heavy atom's bond to one of its light atoms can be several times too low. The layer's copies are spectators, and whatever the equation names is added to them. Every structure has that same count, which stay whole on the slab but are arranged anew, and its energy is taken against the layer alone, as its own search arranged it, which needn't be the lowest way. What is added can squeeze the spectators into the rest of a small cell, which can cost more than on a wide face at this coverage. Only a metal atom that is added, bare or in a complex, may bond to spectators, and not if one of its ligands is their like. Any other bond to one counts as another species, and so as another step. Whether such a layer would form, or last at a process's temperature, isn't tested here. Each reactant and product is at its lowest found, in a cell of its own with the whole layer.", "the_layer_alone_in_rev-vdW-DF2": {"copies_by_their_bonds": {"N to 1 Ru (×2)": 3, "N to 1 Ru; N to 2 Ru": 2}}, "search": "The learned potential PET-MAD began 18 scans and 40 guesses with the bonds half made, tried tops in 64 further arrangements of the spectators, and refined the lowest. DFT tried 3 of its lowest paths, and a lower one may exist. Moves between sites, of the spectators too, are taken to be faster than the step.", "known_errors": ["Against 15 barriers of small molecules on Ru, Rh, Ir and NiAl, derived from measurements (three are those of functionals that match molecular beams, one of them RPBE), the mean absolute error was 0.41 eV (46% of the mean size) in rev-vdW-DF2, 0.50 (55%) in r²SCAN+rVV10, 0.35 (39%) in optB88-vdW and 0.16 (18%) in RPBE. On average rev-vdW-DF2 put the 7 from the gas 0.56 eV (77%) too low, the 5 splittings on the surface 0.29 eV (31%) too low and the 3 recombinations 0.28 eV (22%) too high. In rev-vdW-DF2, 29 differences between them of over 0.2 eV (0.87 on average) were 58% off, and 86% had the right sign. So rev-vdW-DF2 missed our pass mark (0.2 eV and 25%, with differences under 50% off and 85% right in sign). RPBE met it. Trends between faces are barely tested. No measured case had a halogen, a precursor or a large ligand, or was on Mo or a silicide.", "That check is of clean faces. Among spectators only two values were checked, water's binding among O on Ru and CO's barrier to burning among O on Rh (with 0.44 of a layer, against the measured 0.5), and the mean absolute error was 0.18 eV (20% of the mean size) in rev-vdW-DF2, 0.33 (37%) in r²SCAN+rVV10, 0.18 (21%) in optB88-vdW and 0.27 (30%) in RPBE. These are too few for a pass.", "A lower arrangement may exist. A fragment that is no step's reactant has seldom had such a start.", "Of 161 random states and tops on covered faces, a search twice as long from another seed found one lower by over 0.1 eV for 29 (18%), by 1.12 eV at most, and only a higher one for 25. It found one for 1 of the 2 that had none.", "In 14 random cases with no spin in the narrower cells, VASP's r²SCAN+rVV10 gave the saddles' heights over their two ends within 0.008 eV of this program's on average (1.0% of their mean size), and 0.04 eV at worst."], "outcome": "The top is a saddle that was converged on DFT's forces, with a negative curvature along its mode. DFT relaxations from its two sides gave the structures before and after it. Those could stop at 0.05 eV/Å, so either may be a shelf and no true minimum.", "top_above_the_reactants_eV": {"covered": {"rev-vdW-DF2": 1.14, "r²SCAN+rVV10": 0.9, "optB88-vdW": 1.27, "RPBE": 3.34, "range": "2.44 eV, 147% of their mean size (0.37 eV without RPBE)"}, "clean": {"rev-vdW-DF2": 0.57, "r²SCAN+rVV10": 0.56, "optB88-vdW": 0.69, "RPBE": 0.85}}, "top_above_the_free_molecule_eV": {"covered": {"rev-vdW-DF2": 0.77, "r²SCAN+rVV10": 0.47, "optB88-vdW": 0.75, "RPBE": 3.51, "range": "3.04 eV, 221% of their mean size (0.30 eV without RPBE)", "signs": "agree"}, "clean": {"rev-vdW-DF2": -0.86, "r²SCAN+rVV10": -1.09, "optB88-vdW": -0.79, "RPBE": 0.54}}, "rise_of_the_top_from_the_clean_face_eV": {"rev-vdW-DF2": 1.63, "r²SCAN+rVV10": 1.56, "optB88-vdW": 1.54, "RPBE": 2.97, "range": "1.43 eV, 74% of their mean size (0.09 eV without RPBE)", "signs": "agree"}, "rates": {"about": "By transition-state theory, at kT/h over the highest in free energy of the top and the two sides, with no tunnelling, diffusion or count of equivalent paths. Where two fragments meet, a constant is per site, and is to be multiplied by both coverages. The adsorbate's atoms vibrate harmonically on a rigid slab, with imaginary modes and those under 50 cm⁻¹ raised to that, which understates the entropy of what is loosely bound. They leave out the layer's own vibrations and the entropy of its arrangements. The products apart have no energy here, so no rise to them is counted.", "°C": [200, 300, 400], "forward": {"rev-vdW-DF2_zero_point_change_to_the_top_eV": -0.14, "rev-vdW-DF2_prefactor_over_the_top_at_300_°C_per_s": "1.7e+10", "log10_rate_constant_per_s": {"rev-vdW-DF2": [-0.3, 1.5, 2.8], "r²SCAN+rVV10": [2.2, 3.6, 4.6], "optB88-vdW": [-1.8, 0.3, 1.8], "RPBE": [-23.8, -17.9, -13.7], "range": [26.0, 21.5, 18.3], "range_without_RPBE": [4.0, 3.3, 2.8]}}, "from_the_gas": {"about": "Of an ideal gas that is trapped at every collision, and then either leaves or takes this step, on 15 sites a nm². It assumes a free way to where the path begins, which may be a ready hole in the layer, so the real chance may be orders of magnitude lower.", "collisions_per_site_and_s_at_10_Pa": [9400.0, 8600.0, 7900.0], "log10_chance_per_collision_if_the_way_in_is_free": {"rev-vdW-DF2": [-13.0, -11.7, -10.7], "r²SCAN+rVV10": [-9.8, -9.0, -8.4], "optB88-vdW": [-12.8, -11.5, -10.5], "RPBE": [-42.2, -35.7, -31.2], "range": [32.4, 26.7, 22.8], "range_without_RPBE": [3.2, 2.7, 2.3]}}}, "in_rev-vdW-DF2": {"apart": {"(CH3)3CNH2*": "it lies clear of the slab", "H*": "H to 3 Ru"}, "along_the_path": {"before": {"eV_against_the_top_on_the_structures_mesh": -0.49, "parting_C1–H3_Å": 1.11, "bonded": "N to 1 Ru"}, "top": {"eV_against_the_top_on_the_structures_mesh": 0.0, "parting_C1–H3_Å": 1.51, "bonded": "C to 1 Ru; H to 1 Ru; N to 1 Ru"}, "after": {"eV_against_the_top_on_the_structures_mesh": -0.5, "parting_C1–H3_Å": 2.3, "bonded": "C to 1 Ru; H to 3 Ru; N to 1 Ru"}}, "at_the_top": {"bonds_to_the_slab_Å": {"C1–Ru(s)": [2.32], "H3–Ru(s)": [1.72], "N14–Ru(s)": [2.24]}, "own_bonds_Å": {"C1–C5": 1.53, "C5–C6": 1.52, "C5–C10": 1.54, "C5–N14": 1.5}, "bader_charge_e": -0.14, "bader_charges_e": {"C1": -0.17, "C5": 0.34, "C6": -0.0, "C10": 0.01, "N14": -0.97}, "work_function_eV": {"the_layer_alone": 2.63, "with_it": 2.54}, "wavenumbers_cm-1": "1000i 107 121 142 180 213 239 251 293 362 372 416 425 488 545 571 716 753 892 900 922 959 972 1027 1055 1087 1152 1218 1285 1338 1355 1378 1405 1425 1439 1442 1546 1678 2820 2921 2945 2979 2986 2995 3017 3038 3248 3394", "to_the_nearest_spectators_Å": ["H4–H(l) 1.99", "H2–H(l) 2.10", "H15–C(l) 2.13"], "structure_Å": "C1 0.00 0.00 2.31; H2 -0.77 -0.58 2.85; H3 -0.04 -1.06 1.23; H4 -0.35 1.04 2.31; C5 1.35 -0.15 3.02; C6 1.68 -1.62 3.25; H7 0.86 -2.07 3.83; H8 2.61 -1.74 3.83; H9 1.79 -2.16 2.30; C10 1.30 0.57 4.38; H11 0.50 0.13 5.01; H12 1.10 1.64 4.27; H13 2.25 0.44 4.93; N14 2.40 0.49 2.16; H15 3.32 0.44 2.60; H16 2.18 1.50 2.09; Ru(s) 0.01 0.12 -0.01; Ru(s) 2.71 0.12 -0.02; H(l) -0.49 2.87 3.08; H(l) -2.62 -1.57 2.80; C(l) 5.02 -0.81 2.90"}}, "notes": ["(CH3)3CNH2* is bound differently on the clean face (N to 1 Ru), so the two faces' values are of unlike states.", "Some of the clean face's values are from a cell of another width.", "In RPBE the reactant lies above the free molecule at this structure, so barriers and rates from that state mean little there."], "run_times": ["a search for a fragment's layers with the learned potential PET-MAD (220 atoms): 5,787 s on 16 vCPUs (AMD EPYC).", "anneals by molecular dynamics, and relaxations with a learned potential, and not DFT (175 atoms): 136 s on one shared H100.", "relaxations with a learned potential, and not DFT (175 atoms): 3 s on one shared H100.", "rev-vdW-DF2 relaxation of a slab in our DFT code, 4 runs (175 atoms): 212 to 501 s each on 16 vCPUs (AMD EPYC).", "rev-vdW-DF2 single point on a slab in our DFT code, with a search for lower electronic states, 3 runs (175 to 191 atoms): 58 to 880 s each on 16 vCPUs (AMD EPYC).", "a search for a fragment's poses with the learned potential PET-MAD (116 atoms): 797 s on 16 vCPUs (AMD EPYC).", "a search for a step's saddles with the learned potential PET-MAD, 2 runs (116 to 191 atoms): 795 to 2,117 s each on 16 vCPUs (AMD EPYC, Intel Xeon).", "a search for a fragment's poses among spectators with the learned potential PET-MAD (191 atoms): 1,440 s on 16 vCPUs (Intel Xeon).", "rev-vdW-DF2 search for a saddle and its ends in our DFT code, with the learned potential PET-MAD choosing the steps (191 atoms): 4,051 s on 16 vCPUs (Intel Xeon).", "r²SCAN+rVV10 single point on a slab in our DFT code, with a search for lower electronic states, 2 runs (175 to 191 atoms): 311 to 368 s each on 16 vCPUs (AMD EPYC).", "optB88-vdW single point on a slab in our DFT code, with a search for lower electronic states, 2 runs (175 to 191 atoms): 117 to 145 s each on 16 vCPUs (AMD EPYC).", "RPBE single point on a slab in our DFT code, with a search for lower electronic states, 2 runs (175 to 191 atoms): 86 to 150 s each on 16 vCPUs (AMD EPYC).", "rev-vdW-DF2 force constants of an adsorbate by finite differences in our DFT code, 3 runs (191 atoms): 1,594 to 3,256 s each on 16 vCPUs (AMD EPYC, Intel Xeon)."]}